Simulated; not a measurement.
{"formula": "Ca2AgAu6", "space_group": "P-3m1", "property": "electric field gradients and quadrupole couplings", "method": {"name": "r²SCAN", "program": "dft", "known_error": "These runs use's own PAW data, which differ from the ground state's."}, "notes": ["The gradients are for atoms at rest. Vzz is the tensor's principal value of largest size. A coupling is the size of eQVzz/h, for the isotope's tabulated quadrupole moment Q (Stone, IAEA, INDC(NDS)-0833, 2021).", "Spin–orbit coupling is left out, which can move the gradients at and beside Au. In our tests it moved some heavy elements' by next to nothing, and Bi's in Bi₂Se₃ by over half."], "caution": "Some of these results are doubtful; see the notes after them.", "values": {"sites": {"Ca": {"Vzz_1e21_V_per_m2": 0.74, "asymmetry": 0.0, "isotope": "43Ca", "quadrupole_coupling_size_MHz": 0.727, "highest_NQR_line_MHz": 0.156}, "Ag": {"Vzz_1e21_V_per_m2": -8.7, "asymmetry": 0.0}, "Au": {"Vzz_1e21_V_per_m2": -16.4, "asymmetry": 0.56, "Vzz_axis": "at right angles to c", "isotope": "197Au", "quadrupole_coupling_size_MHz": 218, "highest_NQR_line_MHz": 114}}}, "structure": {"cell": {"a": 5.781, "c": 6.466}, "sites": [["Ca", "2d", "1/3", "2/3", 0.1405], ["Ag", "1a", 0, 0, 0], ["Au", "6i", 0.1739, 0.8261, 0.6763]], "relaxed_in": "r²SCAN", "starting_structure": "a calculated one from the Alexandria database"}, "ground_state": {"method": "r²SCAN", "program": "dft", "energy_above_hull_meV_per_atom": 58, "magnetic_order": "none"}, "notes_on_the_results": {"notes": ["By Löwdin's projections in the DFT code, Au's d orbitals hold 9.74 electrons, and dxy + dx²−y² − (dxz + dyz)/2 − dz² is +0.02, with z along the axis of Vzz. These counts move charge from anions to cations, so they compare only between sites with like neighbours, and to about 0.03 electron. A positive imbalance makes Vzz more positive, but uneven p orbitals, which aren't counted, often outweigh it.", "The gradient at Au is less sure than the known error says. Those of linear gold(I) were 11 to 38% too small, and those of square-planar gold(III) up to 1.9 mm/s off, most of all where the measured one is near zero.", "At Ca and Ag, a coarser mesh of k-points may change the gradient by up to a quarter, or by 0.04 × 10²¹ V/m² where it is small."]}, "run_times": {"this_property": ["r²SCAN single point with electric field gradients (9 atoms, 2,250 k-points): 2.2 min on 4 vCPUs (Intel Xeon).", "r²SCAN single point with electric field gradients on a coarser k-mesh as a check (9 atoms, 1,152 k-points): 1.8 min on 4 vCPUs (Intel Xeon).", "r²SCAN single point (9 atoms, 486 k-points): 23 s on 4 vCPUs (AMD EPYC).", "Together these used 17 vCPU-minutes."]}}